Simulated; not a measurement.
{"formula": "AcMnO2S", "space_group": "Cmcm", "property": "magnetic ordering temperature, exchange couplings and magnons", "method": {"name": "r²SCAN fit to collinear orders' energies, with a classical Monte Carlo", "program": "The DFT code and UppASD 6.0.2", "known_error": "On insulators in our tests, it came within a quarter of the measured ordering temperature for 8 of 17, and was mostly too high."}, "notes": ["The couplings are from the energies of collinear orders, with the relaxed crystal held. 15 runs were made, in cells of up to 20 atoms. The k-meshes have 24 to 48 points.", "The Curie–Weiss temperature is much rougher than an ordering temperature, and can have the wrong sign where couplings compete.", "A coupling's neighbours are the number of such pairs that an atom of its first site has, on average.", "With the same couplings, quantum spins S would have mean-field and Curie–Weiss temperatures (S + 1)/S times as large as these classical ones.", "For Cr, Mn, Fe and Ni, r²SCAN's couplings are about 1.2 to 2.2 times too strong (judging by Alaei et al., arXiv:2504.15764). Classical spins order too low, which partly hides that in the temperature.", "The values leave out spin–orbit coupling.", "The remaining notes are on the crystal's structure and ground state.", "r²SCAN can choose the wrong magnetic order, or give one to a crystal that really has none."], "caution": "Some of these results are doubtful; see the notes after them.", "values": {"neel_temperature_K": null, "mean_field_temperature_K": 326, "curie_weiss_temperature_K": -373, "model_keeps_the_order": true, "magnon_bandwidth_meV": 41, "fastest_magnon_speed_km_per_s": 16, "mean_spins_with_what_they_induce_μB": {"Mn": 4.0}, "chief_couplings": [{"pair": "Mn–Mn", "distance_Å": 2.7, "neighbours": 2, "spins": "opposed", "J_meV": -43.7}, {"pair": "Mn–Mn", "distance_Å": 5.39, "neighbours": 2, "spins": "parallel", "J_meV": -2.1}, {"pair": "Mn–Mn", "distance_Å": 5.74, "neighbours": 2, "spins": "opposed", "J_meV": -0.4}, {"pair": "Mn–Mn", "distance_Å": 6.6, "neighbours": 4, "spins": "half opposed", "J_meV": -0.6}, {"pair": "Mn–Mn", "distance_Å": 7.07, "neighbours": 4, "spins": "half opposed", "J_meV": -0.39}]}, "structure": {"cell": {"a": 5.739, "b": 11.878, "c": 5.395}, "sites": [["Mn", "4c", 0, 0.003, 0.25], ["Ac", "4c", 0, 0.6388, 0.25], ["O", "8e", 0.2304, 0, 0], ["S", "4c", 0, 0.2317, 0.25]], "relaxed_in": "r²SCAN", "starting_structure": "a calculated one from the Alexandria database"}, "ground_state": {"method": "r²SCAN", "program": "dft", "energy_above_hull_meV_per_atom": 11, "magnetic_order": "antiferromagnetic"}, "notes_on_the_results": {"notes": ["They are fitted to E = −Σ J e·e over pairs of unit vectors, so a positive J favours parallel spins. There are 6 couplings, out to 7.1 Å, which take in those of longer bonds. Of the couplings, 1 is too small to tell from none, and taken as none. The fit misses the energies by 0.17 meV per spin, where those energies span 90 meV per spin.", "All of one atom's couplings add up to: Mn +84.1 meV. In such a sum each counts as positive where it favours this order. In the model, parallel spins lie 90 meV per spin above this order, with the structure held.", "This order isn't quite stable in the model, but cooling it in UppASD finds nothing that is lower by a thousandth of its energy.", "In a classical Monte Carlo (UppASD) it orders at 30 K, against 326 K in mean field. Its couplings of over a twentieth of the strongest join the spins only into chains. The Monte Carlo's figure then rests on what little holds the order together, and on the shape of the sample that was simulated, so it isn't given as a value. Whether and where the real crystal orders would also depend on quantum fluctuations and on the anisotropy, which is left out.", "The magnons are from linear spin-wave theory without anisotropy. The long waves' speed in the slowest direction couldn't be settled.", "The remaining notes are on the crystal's structure and ground state.", "Without a U, the gap in r²SCAN of a compound with moments on an open d shell can be several times too narrow."]}, "run_times": {"this_property": ["r²SCAN single point, 14 runs (spin-polarised): from 36 s (10 atoms, 48 k-points) to 2.1 min (20 atoms, 24 k-points) on 4 vCPUs (Intel Xeon), summing to 16 min.", "r²SCAN single point (20 atoms, 32 k-points, spin-polarised): 22 s on 16 vCPUs (Intel Xeon).", "UppASD, classical Heisenberg Monte Carlo temperature scan with the model's ground state and spin waves (4 spins and 28 couplings per cell, supercells of some thousands of spins): 30 s on 16 vCPUs (AMD EPYC).", "Together these used 78 vCPU-minutes."]}}